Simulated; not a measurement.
{"material": "amorphous Al₇₇Ti₂₃ oxide", "nominal_atomic_percent": {"Al": 29.45, "O": 61.76, "Ti": 8.8}, "how_its_cells_were_made": "The learned potential PET-MAD-S 1.6 cooled 6 melts of about 102 atoms (starting temperature 2900 to 3800 K) at 63 to 84 K/ps, with its pressure corrected to DFT's, to 45% of their starting temperature, and then to 300 K in a few ps. VASP, in r²SCAN+rVV10 without spin, then relaxed each glass's atoms and volume at 0 K. Springs kept the hot anions from pairing. So fast a quench leaves more disorder than a real glass has, and the composition may really crystallise or unmix.", "cell": "Number 5 of 6. One cell's values scatter about the glass's.", "atoms_in_the_cell": {"Al": 30, "O": 63, "Ti": 9}, "structure": {"method": "A learned potential's quench, last relaxed in r²SCAN+rVV10 by our DFT code.", "cubic_cell_side_angstrom": 10.464, "positions_angstrom": {"Al": [[5.54, 7.47, 0.29], [7.98, 5.82, 9.51], [0.17, 5.24, 0.66], [8.33, 0.97, 4.21], [1.63, 9.46, 7.18], [2.21, 3.98, 9.08], [2.14, 4.51, 6.04], [10.23, 0.2, 9.2], [9.52, 3.25, 9.57], [7.98, 6.6, 6.61], [1.81, 6.12, 3.31], [8.0, 4.17, 4.78], [4.94, 6.91, 2.83], [8.54, 3.48, 2.34], [4.85, 4.69, 0.1], [5.4, 3.8, 3.04], [9.26, 9.34, 6.42], [2.98, 9.66, 9.5], [0.99, 0.21, 4.69], [6.88, 3.23, 9.01], [3.89, 1.24, 4.6], [6.76, 9.02, 4.98], [6.06, 2.5, 5.79], [4.18, 1.86, 8.05], [8.44, 1.04, 0.83], [0.97, 2.06, 7.26], [6.37, 9.94, 2.02], [10.44, 8.37, 3.59], [7.35, 0.42, 7.56], [10.23, 7.53, 8.81]], "O": [[3.25, 7.54, 3.25], [8.27, 1.73, 2.41], [2.55, 2.64, 7.89], [9.57, 6.46, 10.38], [2.54, 2.71, 10.43], [1.92, 5.29, 7.6], [8.05, 8.14, 5.83], [5.45, 8.47, 1.76], [4.08, 10.1, 3.71], [1.04, 2.9, 2.25], [4.78, 3.45, 1.4], [6.68, 2.08, 7.56], [10.0, 9.54, 4.81], [8.69, 5.43, 5.65], [4.54, 1.52, 6.32], [4.69, 7.43, 9.23], [9.89, 8.95, 9.92], [5.11, 2.42, 4.09], [3.0, 8.89, 0.59], [2.19, 1.55, 4.39], [5.21, 9.28, 5.97], [3.75, 7.04, 6.29], [9.28, 4.01, 0.87], [1.46, 10.28, 8.89], [7.77, 9.88, 0.88], [8.96, 10.34, 7.97], [1.25, 9.62, 2.97], [6.19, 6.68, 6.98], [7.71, 0.05, 5.85], [5.7, 7.62, 4.29], [7.15, 10.07, 3.57], [4.95, 6.1, 1.22], [1.37, 5.79, 1.7], [6.44, 4.85, 9.82], [0.81, 3.31, 6.05], [6.35, 4.28, 5.75], [10.13, 1.42, 4.26], [0.6, 4.25, 9.71], [1.49, 7.2, 9.25], [7.68, 2.41, 5.0], [10.34, 1.99, 8.6], [3.9, 4.41, 6.2], [9.25, 8.05, 2.35], [6.36, 9.55, 8.23], [8.4, 4.23, 8.65], [7.25, 7.27, 0.0], [0.16, 8.44, 7.27], [7.13, 4.24, 3.05], [4.04, 0.6, 9.33], [0.9, 0.51, 6.52], [0.77, 7.06, 4.25], [3.47, 5.14, 9.54], [2.29, 9.33, 5.47], [5.03, 2.86, 9.35], [1.96, 4.64, 4.28], [8.68, 6.86, 8.19], [7.96, 2.12, 10.0], [9.55, 3.91, 3.72], [2.93, 0.83, 1.54], [5.58, 0.84, 1.29], [4.75, 5.32, 3.74], [10.2, 0.94, 0.45], [3.19, 8.78, 7.95]], "Ti": [[5.06, 5.59, 5.64], [2.9, 6.66, 8.42], [2.93, 9.43, 2.3], [5.3, 8.27, 7.62], [4.34, 1.77, 0.48], [1.42, 1.78, 1.02], [0.66, 3.03, 4.11], [3.81, 8.44, 5.02], [8.75, 8.21, 0.68]]}}, "density": {"method": "The volume that VASP's r²SCAN+rVV10 gave after the learned potential's quench.", "known_error": "It was 4% from the measured density (root mean square) in 45 oxide glasses and dense films.", "g_per_cm3": 3.26}, "thermal_conductivity": {"method": "Calculated by the harmonic theory of Allen and Feldman, in r²SCAN+rVV10 without spin, by our plane-wave PAW DFT code. That relaxed the cell's atoms again at its volume, to 0.003 eV/Å, and found its force constants by perturbation theory, at 500 eV and Γ. They were interpolated to 4×4×4 wavevectors, with the long-ranged forces of the Born charges. A mode's diffusivity sums its couplings to the others by the heat flux, and we gave that sum's delta function a Gaussian's standard deviation of 1.4 meV, which is four spacings of the lower half of the modes. The modes have Bose–Einstein statistics, and the structure is frozen at every temperature. Anharmonicity, the long free paths of sound waves, any electrons' heat and a film's interfaces are left out.", "known_error": "It usually reads low, and it failed its check on films. For about 55 bulk oxide glasses at room temperature, it gave a median 0.8 of the measured value, and 0.65 to 1.1 for eight in ten. About a quarter of those were measured as diffusivities, which we multiplied by our own heat capacities. For 19 oxide and nitride films the median was 0.8 too, but that range was 0.5 to 1.6, and it predicted the changes between one laboratory's films no better than assuming none. In–Zn and In–Ga–Zn oxides read 0.45 to 0.75, and no oxide of Hf or Zr could be checked. Other temperatures are nearly unchecked, and the cold values can be much lower still, as Si₃N₄'s was at 100 K.", "cautions": ["Some of these results are doubtful; see the notes after them."], "at_300_k_w_per_m_k": 1.33, "along_x_y_and_z_at_300_k_w_per_m_k": [1.29, 1.33, 1.36], "by_temperature_w_per_m_k": {"100 K": 0.53, "150 K": 0.821, "200 K": 1.04, "250 K": 1.21, "300 K": 1.33, "400 K": 1.48, "500 K": 1.57, "600 K": 1.63}, "notes_on_the_results": {"cautions": ["In this cell, halving or doubling the Gaussian changes the value at 100 K by 11%."]}}, "dielectric_response": {"method": "Perturbation theory in r²SCAN+rVV10 by our DFT code, on a shifted 2×2×2 mesh, with the ions' part from the harmonic modes at Γ. One soft mode can dominate that part in a cell.", "known_error": "These weren't themselves checked against measurements. In 356 oxide cells both constants were a median 2% above those of a method in VASP, whose static constant erred by about 25% against measured oxides. That one was 1.6 to 1.8 times too high for five of nine films with much La or Zr, and only 0.4 to 0.6 of the four highest measured constants, those of Nb₂O₅, SrTa₂O₆, LaLuO₃ and a bismuth borate.", "electronic_dielectric_constant": 3.32, "static_dielectric_constant": 10.3, "mean_born_charges_e": {"Al": 2.91, "O": -1.98, "Ti": 4.17}}, "run_times": ["r²SCAN+rVV10 relaxation, perturbation theory with a field and Allen–Feldman sums in our DFT code (102 atoms): 444 s on 16 vCPUs (AMD EPYC)."]}